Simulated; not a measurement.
{"formula": "BiMnBr5", "space_group": "C2/c", "property": "magnetic ground state among collinear orders", "method": {"name": "r²SCAN+U+rVV10 (U = 1.7 eV on Mn)", "program": "dft", "known_error": "On oxides and halides with a U in our tests, it told rightly whether a magnet has a net moment or is an antiferromagnet in 158 of 184, missed measured ordered moments by 0.3 μB on average, and gave an order to 10 of 11 that really have none. Its competing phases and elements may have used any of our builds. Put on one zero, their energies agreed within 0.13 meV per atom in nine of ten, but about one magnetic run in fifty ended in another state."}, "notes": ["The moments are spins alone, and a site's is that within a sphere whose radius is about 0.4 of its atom's shortest bond.", "The values with spin–orbit coupling rest on a further run, with no atom moved and the spins started along c. All the others leave it out.", "In our tests on five chlorides and bromides, the gap in r²SCAN with a U was up to 1.5 eV too narrow.", "With spin–orbit coupling a gap in r²SCAN+U+rVV10 is usually too narrow, so it needn't be nearer the real one than the gap without."], "caution": "Some of these results are doubtful; see the notes after them.", "structure": {"cell": {"a": 10.674, "b": 9.653, "c": 10.85, "beta": 118.59}, "sites": [["Bi", "4c", 0.25, 0.25, 0], ["Mn", "4e", 0, 0.1473, 0.25], ["Br", "4e", 0, 0.6707, 0.25], ["Br", "8f", 0.1109, 0.3246, 0.1588], ["Br", "8f", 0.1744, 0.0376, 0.478]], "relaxed_in": "r²SCAN+U+rVV10 (U = 1.7 eV on Mn)", "starting_structure": "a calculated one from the Alexandria database"}, "values": {"magnetic_order": "antiferromagnetic", "kind_of_order_is_decided_in_this_method": true, "net_moment_μB_per_formula_unit": 0.0, "site_moments_μB": {"Mn": [4.43, -4.43]}, "with_spin_orbit": {"sizes_of_spin_moments_μB": {"Mn": 4.42}}, "without_it_on_the_same_k_points": {"sizes_of_spin_moments_μB": {"Mn": 4.43}}, "list_of_orders": [{"order": "the ground state's order (spins opposed in all of the Mn–Mn pairs at 5.84 Å, all at 6.13 Å and none at 7.20 Å)", "energy_meV_per_magnetic_atom": -3.2}, {"order": "spins opposed in none of the Mn–Mn pairs at 5.84 Å, half at 6.13 Å and half at 7.20 Å", "energy_meV_per_magnetic_atom": -3.1}, {"order": "spins opposed in all of the Mn–Mn pairs at 5.84 Å, none at 6.13 Å and all at 7.20 Å", "energy_meV_per_magnetic_atom": -2.8}, {"order": "spins opposed in half of the Mn–Mn pairs at 5.84 Å, all at 6.13 Å and half at 7.20 Å", "energy_meV_per_magnetic_atom": -2.1}, {"order": "parallel spins", "energy_meV_per_magnetic_atom": 0}]}, "ground_state": {"method": "r²SCAN+U+rVV10", "program": "dft", "energy_above_hull_meV_per_atom": 99}, "notes_on_the_results": {"notes": ["By their coarse meshes of k-points, the list's energies can be several meV off.", "Spins are opposed in all of the Mn–Mn pairs at 5.84 Å and in all at 6.13 Å. The spins form alternating (001) layers, 4.8 Å apart.", "This is the lowest state found from 15 collinear starts. The list's distances and energies, per Mn, are from rougher runs with fewer k-points, on the structure relaxed from parallel spins. With the full k-points, and relaxed only where that promised a gain, this state lies 3.2 meV per Mn below parallel spins. Relaxing this order promised next to no gain, so its structure is the one to which the parallel start relaxed. The list leaves out further states, from −1.8 up."]}}